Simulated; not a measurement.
{"formula": "Cs2Hg(CO3)2", "space_group": "C2/m", "property": "relaxed structure and formation energy", "method": {"name": "r²SCAN", "program": "dft", "known_error": "On oxides and halides in our tests, it missed measured formation enthalpies by 0.07 eV per atom and volumes by 1% on average. Its competing phases and elements may have used any of our builds. Put on one zero, their energies agreed within 0.13 meV per atom in nine of ten, but about one magnetic run in fifty ended in another state."}, "notes": ["A learned potential took the relaxation's first steps, and DFT finished it. No distortion of lower symmetry was looked for, except any that an order of spins or orbitals brings, so the crystal may be unstable against one.", "The values with spin–orbit coupling rest on a further run, with no atom moved. All the others leave it out.", "The hull is built from a list of measured and predicted phases of these elements, in the same method. Most of those were relaxed by a learned potential and then loosely by DFT, which in a few left the potential's cell as it was.", "A label such as O1 counts that element's sites, in the structure's order.", "Our list of phases has no other structure of this formula, so none was compared.", "The gap in r²SCAN is typically 20 to 30% too narrow, by our tests."], "structure": {"cell": {"a": 12.066, "b": 5.188, "c": 7.125, "beta": 114.14}, "sites": [["Cs", "4i", 0.1853, 0, 0.6875], ["Hg", "2a", 0, 0, 0], ["C", "4i", 0.4974, 0, 0.2113], ["O", "4i", 0.3838, 0, 0.1137], ["O", "8j", 0.0597, 0.2856, 0.266]], "relaxed_in": "r²SCAN", "before_relaxation": {"source": "a calculated one from the Alexandria database", "space_group": "C2/m", "cell": {"a": 12.489, "b": 5.307, "c": 7.271, "beta": 116.31}, "sites": [["Cs", "4i", 0.1877, 0, 0.6906], ["Hg", "2a", 0, 0, 0], ["C", "4i", 0.499, 0, 0.2153], ["O", "4i", 0.3858, 0, 0.1305], ["O", "8j", 0.0625, 0.2889, 0.2648]]}}, "values": {"formation_energy_eV_per_atom": -1.496, "energy_above_hull_meV_per_atom": 13, "cohesive_energy_eV_per_atom": 4.6, "band_gap_eV": 1.41, "gap_is_direct": false, "least_direct_gap_eV": 1.47, "density_g_per_cm3": 4.78, "volume_Å3_per_atom": 18.5, "magnetic_order": "none", "formation_energy_with_spin_orbit_eV_per_atom": -1.493, "band_gap_with_spin_orbit_eV": 1.39, "least_direct_gap_with_spin_orbit_eV": 1.45, "dimensions_of_bonding": 3, "is_polar": false, "nearest_neighbours_Å": {"C–O": 1.26, "Hg–O": 2.28, "Cs–O": 3.0}, "neighbours": {"Cs": "9 O at 3.00 to 3.44 Å", "Hg": "4 O at 2.28 Å [HgO₄ square, angles 81 to 99°]", "C": "3 O (1 at 1.26 and 2 at 1.31 Å)", "O1": "1 C at 1.26 Å and 3 Cs (1 at 3.00 and 2 at 3.22 Å)", "O2": "1 C at 1.31 Å, 1 Hg at 2.28 Å (C–O–Hg 111°) and 3 Cs (1 at 3.13, 1 at 3.16 and 1 at 3.44 Å)"}, "shortest_distances_of_other_pairs_Å": {"Cs–C": 3.6, "Cs–Hg": 3.75}, "lowest_mixture_of_other_formulas": [{"formula": "Cs2C2O5", "space_group": "P2_1", "share_of_atoms": 0.818, "formation_energy_eV_per_atom": -1.755, "structure_is_from": "our own calculations"}, {"formula": "HgO", "space_group": "Pnma", "share_of_atoms": 0.182, "formation_energy_eV_per_atom": -0.403, "structure_is_from": "the Materials Project"}], "energy_above_that_mixture_meV_per_atom": 13}, "notes_on_the_results": {"notes": ["Through its 4 O, Hg shares corners with 4 C. Through its 3 O, C shares corners with 2 Hg. That count leaves out Cs.", "The formation energy is relative to bcc Cs, solid Hg, graphite and O₂ molecules.", "The relaxed crystal is itself among the listed phases, one from Alexandria.", "No moments survive from a start with parallel spins.", "The band gap is indirect, from the zone-boundary point k = (1, 0, −0.5) to Γ. The least direct gap lies at Γ. Here k is in the reciprocal axes of the conventional cell."]}, "run_times": {"relaxation_and_ground_state": ["The learned potential PET-MAD, first guess at the structure, which DFT may not use (11 atoms): 11 s on 4 vCPUs (AMD EPYC).", "r²SCAN single point, 3 runs (11 atoms): from 8 s (36 k-points) to 14 s (48 k-points, spin-polarised) on 4 vCPUs, summing to 32 s.", "r²SCAN relaxation (11 atoms, 48 k-points, 7 steps): 18 s on 4 vCPUs (Intel Xeon).", "r²SCAN single point with band energies, 2 runs (11 atoms, 48 k-points): 6 s (bands at 26 k-points) and 10 s (bands at 87 k-points) on 4 vCPUs (AMD EPYC).", "r²SCAN+SOC single point with band energies (11 atoms, 36 k-points, bands at 10 k-points): 6 s on 16 vCPUs (Intel Xeon).", "Together these used 6.7 vCPU-minutes."]}}